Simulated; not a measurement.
{"formula": "CrZrO4", "space_group": "P2/c", "property": "band gap", "method": {"name": "HSE06, without phonons or spin–orbit coupling", "program": "dft", "known_error": "In our tests on 44 magnetic insulators of 3d metals, HSE06 missed the measured gap, mostly an edge of absorption, by 0.7 eV on average, and was usually too wide."}, "notes": ["Whether the gap is direct is judged in the zone of the magnetic cell, which is twice as large as the crystal's primitive cell and folds its bands.", "The remaining notes are on the crystal's structure and ground state.", "r²SCAN+U can choose the wrong magnetic order, or give one to a crystal that really has none."], "values": {"band_gap_eV": 2.31, "gap_type": "direct", "least_direct_gap_eV": 2.31, "sizes_of_the_largest_moments_within_atomic_spheres_μB": {"Cr": 1.66}}, "structure": {"cell": {"a": 4.8, "b": 5.145, "c": 5.019, "beta": 97.66}, "sites": [["Cr", "2e", 0, 0.1835, 0.25], ["Zr", "2f", 0.5, 0.7279, 0.25], ["O", "4g", 0.2431, 0.0571, 0.0174], ["O", "4g", 0.2556, 0.4227, 0.4031]], "relaxed_in": "r²SCAN+U (U = 1 eV on Cr)", "starting_structure": "a calculated one from the Alexandria database"}, "ground_state": {"method": "r²SCAN+U", "program": "dft", "energy_above_hull_meV_per_atom": 68, "band_gap_eV": 0.73, "magnetic_order": "antiferromagnetic"}, "run_times": {"this_property": ["HSE06 single point with band energies (24 atoms, 30 k-points, bands at 6 k-points, spin-polarised): 28 s on 16 vCPUs (AMD EPYC)."]}}